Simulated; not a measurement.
{"formula": "Rb3InS3", "space_group": "C2/m", "property": "phonon spectrum", "method": {"name": "harmonic phonons by finite displacements in r²SCAN+rVV10", "program": "The DFT code for the forces and phonopy 4.13 for the interpolation, with our own scripts for the force constants and sums", "known_error": "In our tests of r²SCAN on insulators without moments, the highest optical frequency at Γ, without any longitudinal shift, was typically 1.3% from the measured one (91 crystals) and the entropy at 298 K 1.2% (62), with nine in ten within about 6 and 4%, but one soft polar mode was 30% too low."}, "notes": ["The force constants are from frozen waves at 6 distinct wavevectors, on a superlattice that is at least 15 Å across.", "The LO–TO splitting is from Born charges and ε∞ found by perturbation theory with r²SCAN.", "The optical frequencies at Γ are without the shift of the longitudinal modes.", "The sums over the modes are given whether or not the crystal survives to each temperature, and leave out anharmonicity and thermal expansion.", "An instability between the calculated wavevectors could be missed, as could a weak one to a uniform strain.", "The Debye temperature is that of a Debye spectrum with the same mean frequency, and can lie far from the usual one, which rests on the sound waves.", "The dispersion's lines are in the reciprocal axes of the conventional cell, and run from Γ up to the wave that doubles the primitive cell. A point with * is interpolated, which is least sure for the lowest branches, and can make a real mode imaginary. At ζ = 0 the longitudinal modes have their shift for that direction.", "Wavevectors q are in the reciprocal axes of the conventional cell. After ≡ comes the shortest equivalent one.", "The remaining notes are on the crystal's structure and ground state.", "The gap in r²SCAN+rVV10 is typically 20 to 30% too narrow, by our tests."], "structure": {"cell": {"a": 8.958, "b": 13.479, "c": 7.861, "beta": 101.36}, "sites": [["Rb", "4g", 0, 0.1768, 0], ["Rb", "4h", 0, 0.2465, 0.5], ["Rb", "4i", 0.3887, 0, 0.1458], ["In", "4i", 0.176, 0, 0.6486], ["S", "4i", 0.1013, 0, 0.3213], ["S", "8j", 0.199, 0.351, 0.2228]], "relaxed_in": "r²SCAN+rVV10", "starting_structure": "a calculated one from the Materials Project"}, "values": {"has_imaginary_modes": false, "highest_frequency_cm-1": 359, "optical_frequencies_at_gamma_cm-1": [41, 49, 53, 54, 57, 59, 60, 60, 63, 65, 71, 78, 78, 79, 81, 95, 96, 96, 102, 108, 111, 116, 124, 130, 134, 140, 140, 143, 156, 160, 174, 246, 264, 278, 313, 326, 329, 331, 338], "highest_longitudinal_frequency_at_gamma_cm-1": 359, "frequencies_at_zone_boundary_cm-1": {"q = (1, 0, 1/2) ≡ (0, 1, 1/2)": [16, 35, 42, 47, 47, 49, 51, 56, 59, 63, 65, 66, 70, 74, 75, 76, 80, 83, 87, 91, 92, 94, 97, 108, 122, 128, 132, 136, 144, 144, 147, 162, 168, 172, 243, 269, 286, 313, 329, 330, 340, 343], "q = (1, 0, 0) ≡ (0, 1, 0)": [19, 32, 41, 41, 42, 54, 56, 57, 58, 60, 61, 66, 72, 74, 79, 81, 82, 83, 85, 86, 87, 104, 111, 114, 114, 128, 129, 131, 138, 140, 144, 156, 174, 177, 246, 266, 280, 314, 326, 327, 347, 351], "q = (1/2, 1/2, 1/2)": [22, 34, 38, 42, 51, 54, 54, 58, 58, 63, 66, 68, 69, 71, 74, 77, 82, 83, 86, 91, 91, 98, 99, 115, 120, 124, 128, 132, 137, 143, 151, 157, 168, 180, 243, 273, 285, 317, 327, 329, 339, 341], "q = (1/2, 1/2, 0)": [28, 38, 41, 42, 42, 56, 58, 59, 59, 64, 64, 68, 70, 74, 75, 76, 80, 81, 86, 89, 89, 93, 104, 111, 121, 126, 129, 132, 142, 143, 144, 165, 169, 175, 246, 267, 290, 314, 327, 334, 336, 346], "q = (0, 0, 1/2)": [34, 36, 39, 39, 43, 55, 56, 56, 60, 61, 65, 67, 70, 74, 75, 76, 78, 79, 80, 86, 89, 91, 106, 116, 121, 129, 133, 136, 142, 146, 146, 157, 173, 173, 245, 274, 293, 313, 329, 331, 336, 337]}, "dispersion_cm-1": {"(ζ, 0, 0)": {"ζ = 0": [0, 0, 0, 41, 49, 53, 54, 57, 59, 61, 61, 63, 65, 71, 78, 78, 79, 81, 95, 96, 97, 102, 110, 111, 116, 124, 130, 134, 140, 140, 146, 160, 174, 178, 246, 270, 296, 313, 329, 331, 338, 339], "ζ = 1/2*": [24, 37, 42, 44, 49, 51, 55, 58, 59, 61, 63, 66, 73, 75, 77, 79, 79, 82, 83, 87, 91, 95, 101, 113, 121, 125, 129, 130, 142, 144, 145, 165, 168, 176, 246, 268, 292, 314, 327, 332, 341, 342], "ζ = 1": [19, 32, 41, 41, 42, 54, 56, 57, 58, 60, 61, 66, 72, 74, 79, 81, 82, 83, 85, 86, 87, 104, 111, 114, 114, 128, 129, 131, 138, 140, 144, 156, 174, 177, 246, 266, 280, 314, 326, 327, 347, 351]}, "(0, ζ, 0)": {"ζ = 0": [0, 0, 0, 41, 49, 53, 57, 58, 59, 60, 61, 63, 65, 71, 78, 78, 79, 81, 95, 96, 102, 107, 108, 111, 116, 128, 130, 134, 140, 140, 143, 156, 174, 176, 246, 264, 278, 313, 326, 329, 338, 359], "ζ = 1/2*": [14, 24, 32, 38, 48, 53, 56, 57, 58, 60, 61, 65, 67, 69, 75, 79, 82, 82, 88, 93, 101, 102, 111, 112, 115, 127, 130, 132, 138, 141, 144, 157, 173, 178, 246, 265, 279, 313, 327, 328, 342, 356], "ζ = 1": [19, 32, 41, 41, 42, 54, 56, 57, 58, 60, 61, 66, 72, 74, 79, 81, 82, 83, 85, 86, 87, 104, 111, 114, 114, 128, 129, 131, 138, 140, 144, 156, 174, 177, 246, 266, 280, 314, 326, 327, 347, 351]}, "(0, 0, ζ)": {"ζ = 0": [0, 0, 0, 41, 49, 53, 54, 57, 59, 60, 61, 63, 65, 73, 78, 78, 79, 81, 95, 96, 102, 103, 110, 111, 116, 124, 130, 134, 140, 140, 147, 160, 173, 174, 246, 274, 291, 313, 329, 331, 336, 338], "ζ = 1/4*": [20, 21, 33, 42, 48, 50, 53, 56, 58, 59, 64, 66, 69, 72, 76, 78, 78, 82, 87, 93, 94, 99, 105, 116, 122, 123, 131, 138, 139, 143, 147, 159, 173, 173, 245, 274, 292, 313, 329, 331, 336, 338], "ζ = 1/2": [34, 36, 39, 39, 43, 55, 56, 56, 60, 61, 65, 67, 70, 74, 75, 76, 78, 79, 80, 86, 89, 91, 106, 116, 121, 129, 133, 136, 142, 146, 146, 157, 173, 173, 245, 274, 293, 313, 329, 331, 336, 337]}}, "density_of_states": {"bin_width_cm-1": 20, "percent_of_modes": [1, 6, 15, 18, 13, 6, 11, 6, 6, 0, 0, 0, 2, 2, 2, 2, 7, 3]}, "mean_frequency_cm-1": 132, "mean_frequency_by_element_cm-1": {"Rb": 72, "In": 130, "S": 192}, "debye_temperature_of_the_mean_frequency_K": 253, "widest_gap_cm-1": 62, "branch_groups": [{"branches": 34, "range_cm-1": [0, 180], "kinetic_energy_percent": {"Rb": 53, "S": 33, "In": 14}}, {"branches": 1, "range_cm-1": [242, 246], "kinetic_energy_percent": {"S": 91}}, {"branches": 2, "range_cm-1": [264, 301], "kinetic_energy_percent": {"S": 81, "In": 18}}, {"branches": 1, "range_cm-1": [313, 317], "kinetic_energy_percent": {"S": 93}}, {"branches": 4, "range_cm-1": [326, 359], "kinetic_energy_percent": {"S": 84, "In": 16}}], "zero_point_energy_meV_per_atom": 24.5, "vibrational_free_energy_meV_per_atom": {"50 K": 23, "100 K": 16, "200 K": -12, "298 K": -51, "600 K": -214, "1000 K": -490}, "vibrational_entropy_J_per_K_mol_atoms": {"50 K": 8.4, "100 K": 19.1, "200 K": 33.4, "298 K": 42.7, "600 K": 59.7, "1000 K": 72.4}, "isochoric_heat_capacity_J_per_K_mol_atoms": {"50 K": 12.1, "100 K": 18.4, "200 K": 22.6, "298 K": 23.8, "600 K": 24.6, "1000 K": 24.8}, "isochoric_specific_heat_at_298_K_J_per_g_K": 0.356, "mean_on_site_force_constant_N_per_m": {"Rb": 30, "In": 174, "S": 88}, "rms_displacement_along_one_axis_at_298_K_Å": {"Rb": 0.174, "In": 0.132, "S": 0.158}, "rms_displacement_along_one_axis_at_0_K_Å": {"Rb": 0.057, "In": 0.043, "S": 0.063}, "rms_displacement_by_axis_at_298_K_Å": {"Rb": {"a": 0.162, "b": 0.196, "c": 0.163}, "In": {"a": 0.123, "b": 0.14, "c": 0.135}, "S": {"a": 0.149, "b": 0.172, "c": 0.156}}}, "ground_state": {"method": "r²SCAN+rVV10", "program": "dft", "energy_above_hull_meV_per_atom": 0, "magnetic_order": "none"}, "notes_on_the_results": {"notes": ["The zone's boundary is listed only where a wave doubles the cell. The softest mode there has 73% of its kinetic energy on Rb and 21% on S. Rb moves furthest."]}, "run_times": {"this_property": ["r²SCAN+rVV10 single point (14 atoms, 40 k-points): 24 s on 4 vCPUs (AMD EPYC).", "r²SCAN+rVV10 single point, 105 runs: from 7 s (14 atoms, 40 k-points) to 24 s (28 atoms, 20 k-points) on 16 vCPUs, summing to 27 min.", "r²SCAN DFPT permittivity and Born charges with their ground state (14 atoms, 36 k-points, further k-points of its own for the field's response): 16 s on 16 vCPUs (AMD EPYC).", "phonopy, phonon spectrum and thermal properties from given force constants (14 atoms): 3 s on 4 vCPUs (AMD EPYC).", "phonopy, phonon density of states from given force constants (14 atoms): 2 s on 4 vCPUs (AMD EPYC).", "phonopy, phonon dispersion from given force constants (14 atoms): 2 s on 4 vCPUs (AMD EPYC).", "Together these used 7.3 vCPU-hours."]}}